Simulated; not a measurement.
{"formula": "Sr2FeReO6", "space_group": "I4/m", "property": "relaxed structure and formation energy", "method": {"name": "r²SCAN", "program": "dft", "known_error": "On oxides and halides in our tests, it missed measured formation enthalpies by 0.07 eV per atom and volumes by 1% on average. Its competing phases and elements may have used any of our builds. Put on one zero, their energies agreed within 0.13 meV per atom in nine of ten, but about one magnetic run in fifty ended in another state."}, "notes": ["A learned potential took the relaxation's first steps, and DFT finished it. No distortion of lower symmetry was looked for, except any that an order of spins or orbitals brings, so the crystal may be unstable against one.", "The values with spin–orbit coupling rest on a further run, with no atom moved and the spins started along c. All the others leave it out.", "The hull is built from a list of measured and predicted phases of these elements, in the same method. Most of those were relaxed by a learned potential and then loosely by DFT, which in a few left the potential's cell as it was.", "In our tests the cohesive energies of 22 transition metals missed by 0.4 eV per atom on average, and a compound carries its elements' errors in proportion.", "The states at the Fermi level are averaged over about 0.1 eV.", "A label such as O1 counts that element's sites, in the structure's order.", "Our list of phases has no other structure of this formula, so none was compared.", "Without a U, r²SCAN can turn an insulating oxide or halide with moments into a metal.", "The magnetic orders were compared without spin–orbit coupling, which is strong on Re, and can change which is lowest.", "r²SCAN can give a metal moments that are too large, or that the real one lacks, and can choose the wrong order."], "values": {"formation_energy_eV_per_atom": -2.43, "energy_above_hull_meV_per_atom": 0, "cohesive_energy_eV_per_atom": 5.71, "band_gap_eV": 0.0, "states_at_fermi_level_per_eV_per_atom": 0.26, "unenhanced_sommerfeld_coefficient_mJ_per_K2_per_mol_of_atoms": 0.62, "density_g_per_cm3": 6.98, "volume_Å3_per_atom": 12.21, "magnetic_order": "ferrimagnetic", "kind_of_order_is_decided_in_this_method": true, "net_moment_μB_per_formula_unit": 3.0, "formation_energy_with_spin_orbit_eV_per_atom": -2.425, "band_gap_with_spin_orbit_eV": 0.0, "states_at_fermi_level_with_spin_orbit_per_eV_per_atom": 0.27, "dimensions_of_bonding": 3, "is_polar": false, "nearest_neighbours_Å": {"Re–O": 1.94, "Fe–O": 2.02, "Sr–O": 2.63}, "neighbours": {"Sr": "12 O (4 at 2.63, 4 at 2.78 and 4 at 2.96 Å) [SrO₁₂ cuboctahedron]", "Fe": "6 O at 2.02 Å [FeO₆ octahedron]", "Re": "6 O at 1.94 Å [ReO₆ octahedron]", "O1": "1 Re at 1.94 Å, 1 Fe at 2.02 Å (Re–O–Fe 180°) and 4 Sr at 2.78 Å", "O2": "1 Re at 1.94 Å, 1 Fe at 2.02 Å (Re–O–Fe 166°) and 4 Sr (2 at 2.63 and 2 at 2.96 Å)"}, "shortest_distances_of_other_pairs_Å": {"Sr–Fe": 3.41, "Sr–Re": 3.41, "Sr–Sr": 3.93, "Fe–Re": 3.93}, "lowest_mixture_of_other_formulas": [{"formula": "SrFe2O4", "space_group": "Cmc2_1", "share_of_atoms": 0.35, "formation_energy_eV_per_atom": -2.164, "structure_is_by_analogy": true}, {"formula": "SrReO3", "space_group": "C2/m", "share_of_atoms": 0.333, "formation_energy_eV_per_atom": -2.375, "structure_is_by_analogy": true}, {"formula": "Sr5Re2O12", "space_group": "R-3c", "share_of_atoms": 0.317, "formation_energy_eV_per_atom": -2.682, "structure_is_from": "the Materials Project"}], "energy_above_that_mixture_meV_per_atom": -32}, "measured": ["Measured: saturation moment per atom 0.323 μB (polycrystal, 4 K, extraction magnetometry at 30 T).", "Measured: saturation moment per atom 0.26 μB (double perovskite, 4.2 K, at 5 T).", "Measured: saturation moment per atom 0.27 μB (double perovskite)."], "structure": {"cell": {"a": 5.554, "c": 7.915}, "sites": [["Sr", "4d", 0, 0.5, 0.25], ["Fe", "2a", 0, 0, 0], ["Re", "2b", 0, 0, 0.5], ["O", "4e", 0, 0, 0.2554], ["O", "8h", 0.2255, 0.285, 0]], "relaxed_in": "r²SCAN", "before_relaxation": {"source": "a calculated one from the Materials Project", "space_group": "I4/m", "cell": {"a": 5.639, "c": 8.156}, "sites": [["Sr", "4d", 0, 0.5, 0.25], ["Fe", "2a", 0, 0, 0], ["Re", "2b", 0, 0, 0.5], ["O", "4e", 0, 0, 0.2589], ["O", "8h", 0.217, 0.3077, 0]]}}, "notes_on_the_results": {"notes": ["Through its 12 O, Sr shares faces with 6 Sr, 4 Fe and 4 Re, and corners with 12 Sr. Through its 6 O, Fe shares faces with 8 Sr, and corners with 6 Re. Through its 6 O, Re shares faces with 8 Sr, and corners with 6 Fe.", "The formation energy is relative to fcc Sr (ferromagnetic in r²SCAN, unlike the real metal; the moments lower that metal by about 8 meV per Sr atom), ferromagnetic bcc Fe, hcp Re and O₂ molecules.", "Its electrons could fill whole bands, but these overlap the next by at least 1.75 eV."]}, "run_times": {"relaxation_and_ground_state": ["The learned potential PET-OMat, first guess at the structure, which DFT may not use (10 atoms): 9 s on 4 vCPUs (AMD EPYC).", "r²SCAN single point (10 atoms, 4×4×4 k-mesh, spin-polarised): 49 s on 4 vCPUs (AMD EPYC 9R45).", "r²SCAN relaxation, 2 runs (10 atoms, spin-polarised): 12 s (300 k-points, 6 steps) and 50 s (9×9×9 k-mesh, 4 steps) on 4 vCPUs.", "r²SCAN relaxation, 3 runs (20 atoms, spin-polarised): from 1.9 min (405 k-points, 4 steps) to 10 min (168 k-points, 25 steps) on 16 vCPUs, summing to 14 min.", "r²SCAN single point, 8 runs (10 atoms, light settings): from 8 s (6×6×6 k-mesh) to 15 s (288 k-points, spin-polarised) on 4 vCPUs (AMD EPYC), summing to 98 s.", "r²SCAN single point, 8 runs (spin-polarised): from 8 s (20 atoms, 108 k-points, light settings) to 40 s (40 atoms, 196 k-points) on 16 vCPUs (AMD EPYC), summing to 2.3 min.", "r²SCAN single point, 4 runs (spin-polarised): from 6 s (10 atoms, 144 k-points, light settings) to 50 s (10 atoms, 9×9×9 k-mesh) on 4 vCPUs, summing to 1.8 min.", "r²SCAN relaxation, 3 runs (spin-polarised): from 23 s (10 atoms, 784 k-points, 5 steps) to 73 s (40 atoms, 196 k-points, 6 steps) on 16 vCPUs (AMD EPYC), summing to 2.8 min.", "r²SCAN single point with band energies, 2 runs (10 atoms, 784 k-points, spin-polarised): 13 s (bands at 12 k-points) and 28 s (bands at 242 k-points) on 16 vCPUs (AMD EPYC).", "r²SCAN single point with density of states (10 atoms, 6×6×6 k-mesh, 12×12×12 k-mesh for the density of states, spin-polarised): 9 s on 16 vCPUs (AMD EPYC).", "r²SCAN+SOC single point with density of states (10 atoms, 6×6×6 k-mesh, 12×12×12 k-mesh for the density of states): 34 s on 16 vCPUs (AMD EPYC).", "Together these used 5.9 vCPU-hours."]}}